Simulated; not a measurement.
{"formula": "V12Sn3Sb", "space_group": "Pmmm", "property": "Mössbauer parameters", "of": {"nucleus": "121Sb"}, "method": {"name": "r²SCAN", "program": "dft", "known_error": "In our tests its isomer shifts missed 16 measured ones by 0.5 mm/s on average, and its quadrupole couplings missed 83 measured ones of various elements, three of them Sb's, by 10% in the median."}, "notes": ["The parameters are for atoms at rest. Velocities are for the γ ray of 37.13 keV. The coupling is eQVzz, for the ground level's tabulated quadrupole moment Q of −543 mb (Stone, IAEA, INDC(NDS)-0833, 2021).", "The hyperfine field rests on the calculated magnetic order, leaves out its orbital and dipolar parts, and isn't given as a value. At Sb in Pd₂MnSb it was 15% too large (Phys. Rev. C 13, OSTI 7362589).", "The isomer shift is against InSb, from the density at the nucleus by a straight line that is fitted to the measured shifts of 16 sites. In our tests that line put InSb itself at +0.47 mm/s, and not at zero. How well it ranks similar crystals hasn't been tested.", "Spin–orbit coupling is left out, which can move the gradients at and beside Sn and Sb. In our tests it moved some heavy elements' by next to nothing, and Bi's in Bi₂Se₃ by over half.", "The gradients are those of the magnetic state, whose order, uneven filling of the orbitals or slight distortion can give a site a gradient or an asymmetry that the structure's symmetry forbids.", "Where the asymmetry is near 1, the signs and Vzz's axis say little.", "The remaining notes are on the crystal's structure and ground state.", "r²SCAN can give a metal moments that are too large, or that the real one lacks, and can choose the wrong order."], "caution": "The crystal's structure or ground state is in some doubt; see the notes after the results.", "structure": {"cell": {"a": 4.971, "b": 4.98, "c": 9.972}, "sites": [["V", "2m", 0, 0.2481, 0], ["V", "2n", 0, 0.2538, 0.5], ["V", "2s", 0.5, 0, 0.1245], ["V", "2s", 0.5, 0, 0.3768], ["V", "4x", 0.2502, 0.5, 0.2534], ["Sn", "1f", 0.5, 0.5, 0], ["Sn", "2q", 0, 0, 0.2522], ["Sb", "1h", 0.5, 0.5, 0.5]], "relaxed_in": "r²SCAN", "starting_structure": "a calculated one, made by putting other elements into a structure from the Materials Project or the Crystallography Open Database and relaxing it with the learned potential PET-OMat"}, "values": {"sites": {"Sb": {"isomer_shift_mm_per_s": 3.42, "quadrupole_coupling_mm_per_s": 0.79, "Vzz_1e21_V_per_m2": 1.81, "asymmetry": 0.98, "contact_hyperfine_field_T": null}}}, "ground_state": {"method": "r²SCAN", "program": "dft", "energy_above_hull_meV_per_atom": 16, "magnetic_order": "antiferromagnetic"}, "notes_on_the_results": {"notes": ["At Sb the asymmetry is so near 1 that the quadrupole coupling and Vzz have no sign.", "At Sb the calculation gives a contact hyperfine field of zero.", "By Löwdin's projections, Sb's valence shell holds 1.46 s and 3.83 p electrons, of which the p orbital along the axis of Vzz holds 1.27 electrons, and the two across it 1.28 each on average. These counts move charge from anions to cations, so they compare only between sites with like neighbours, and to about 0.03 electron. In our tests an imbalance of under 0.2 electron followed the gradient poorly. In a few test crystals an s electron was worth about −19 mm/s of shift, and a p electron +1.", "The remaining notes are on the crystal's structure and ground state.", "In its magnetic order, a distortion shifts atoms by up to 0.05 Å, which is averaged out in the structure that is given."]}, "run_times": {"this_property": ["r²SCAN single point with electric field gradients, 2 runs (16 atoms, spin-polarised): 6.9 min (360 k-points) and 11 min (784 k-points) on 16 vCPUs (AMD EPYC).", "r²SCAN single point (16 atoms, 360 k-points, spin-polarised): 8.1 min on 16 vCPUs (AMD EPYC).", "Together these used 7.0 vCPU-hours."]}}